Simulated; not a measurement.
{"formula": "Sc6AuZn5", "space_group": "Cmmm", "property": "optical response and colour of a metal", "method": {"name": "r²SCAN", "program": "dft", "known_error": "In our tests on 21 metals, its reflectance near 633 nm missed the measured one by 4 percentage points in the median, but by 19 to 28 in copper, TiN and AuAl₂, and in an earlier test by 38 in VN."}, "notes": ["The spectrum is that of independent particles, without local fields or spin–orbit coupling. The free electrons' damping isn't calculated, but taken as 0.1 eV. The transitions between bands are smeared by 0.1 eV, and their lifetimes, which would smooth peaks and dips, are left out.", "A reflectance is a flat surface's at normal incidence, and the colour is that of its mirror reflection in daylight. They and ε are means over polarisations. The film is free-standing and has that mean ε, and the sunlight is AM1.5G. The sphere is far smaller than the wavelength, and a value for a range is a mean over photon energy.", "The lowest plasmon is taken as the first energy at which ε₁ rises through zero with an ε₂ under 2, or under 5 if that zero is sharp. The strongest peak of energy loss can lie far higher. Over 8 eV ε₁ often grazes zero, so the plasmon can be many eV wide, and another zero could have counted. Its energy hasn't been tested against measurement."], "structure": {"cell": {"a": 4.729, "b": 14.184, "c": 6.654}, "sites": [["Sc", "4k", 0, 0, 0.2508], ["Sc", "8n", 0, 0.3331, 0.2516], ["Au", "2b", 0.5, 0, 0], ["Zn", "2c", 0.5, 0, 0.5], ["Zn", "4i", 0, 0.1712, 0], ["Zn", "4j", 0, 0.1673, 0.5]], "relaxed_in": "r²SCAN", "starting_structure": "a calculated one from the Alexandria database"}, "values": {"unscreened_plasma_energy_of_free_electrons_eV": 3.55, "least_unscreened_plasma_energy_over_polarisations_eV": 2.93, "polarisation_of_plasmon_and_onset": "along a", "lowest_plasmon_eV": 13.06, "interband_onset_eV": null, "reflectance_percent": {"450 nm": 44, "550 nm": 47, "633 nm": 48, "650 nm": 49}, "permittivity_at_633_nm": {"ε1": 0.59, "ε2": 15}, "interband_ε2": {"0.5 eV": 50, "0.75 eV": 22, "1 eV": 11, "1.25 eV": 15, "1.5 eV": 20, "2 eV": 15, "3 eV": 11, "5 eV": 7.0}, "colour_CIELAB": {"L*": 74, "a*": 0, "b*": 3, "C*": 3}, "sunlight_absorbed_by_an_opaque_piece_percent": 48, "daylight_through_a_10_nm_film_percent": 32, "width_of_hyperbolic_range_eV": 0.0, "absorption_of_a_small_sphere_in_water_um2_per_um3": {"400 to 700 nm": 19, "700 to 1350 nm": 7.9}, "mean_interband_ε2_from_800_to_2500_nm": 20}, "ground_state": {"method": "r²SCAN", "program": "dft", "energy_above_hull_meV_per_atom": 0, "magnetic_order": "none"}, "notes_on_the_results": {"notes": ["The free electrons' plasma energy is 3.55 eV (4.1 along a, 3.6 along b and 2.9 along c). The plasmon is given for light polarised along a, where the crystal conducts best. That polarisation's ε₁ first rises through zero at 1.11 eV, but with an ε₂ of 11 that is too damped to count as a plasmon. The lowest zero that is sharp, or has little loss, is the plasmon at 13.06 eV.", "Up to 8 eV, the mean ε₂ of the transitions between bands has local peaks of 20 at 1.5 eV and 12 at 6.0 eV. For light polarised along a, the ε₂ of the transitions between bands is already over 1 at 0.3 eV, the lowest energy that is looked at, so no onset is given. A clear window, in which it stays under 1 just above the plasmon, is looked for only where the plasmon lies under 5 eV.", "The absorption of a small sphere of it in water has no strong, clear peak between 0.5 and 5 eV, but rises to 59 μm² per μm³ by 5 eV. The sphere's plasmon needs ε₁ near −3.5 and a small ε₂.", "From 4.66 eV to 5.01 eV, ε₁ is negative for one polarisation and positive for another, and that is the widest of several such stretches. But to count as hyperbolic it has to be larger in size than ε₂ in both, and no such range is 0.05 eV wide. Within that stretch it comes nearest at 4.78 eV, where ε is −0.37 + 7.5i along a, −0.21 + 7.7i along b and 0.36 + 7.1i along c."]}, "run_times": {"this_property": ["r²SCAN single point with independent-particle optics (12 atoms, 270 k-points, 135-point k-mesh for the optics, 171 bands, k·p interpolation between the k-points): 1.9 min on 4 vCPUs (AMD EPYC)."]}}